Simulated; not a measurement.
{"material": "amorphous SiO₂/largely crystalline HfO₂ with an oxide layer of 50% Li and 50% Lu", "family": "dipole layers between amorphous silica and largely crystalline hafnia", "design": {"dopant": "Li", "codopant": "Lu", "share": 50}, "added_cations_1e14_per_cm2": {"Li": 3.63, "Lu": 3.63}, "method": "Learned potentials made this structure. NEP89 quenched the two films, and PET-MAD relaxed them, and then, with every mass set to 25 u, melted the middle of the stack at 5000 K, held it at 3200 K for 4.5 ps, cooled it to 1400 K in 9 ps and then to 100 K, and relaxed it. r²SCAN at 500 eV (PAW, Γ point, dipole correction) then relaxed it for up to 12 steps, towards 0.12 eV/Å. Atoms tagged 0 stayed where the potentials put them, and those tagged 2 moved as one body. The undoped stacks' and crystalline oxides' values were calculated beforehand in the DFT code, with the same PAW files. A threshold shift is the vacuum step of a blank, which is the same stack with a layer of HfO₂, less this stack's.", "check_against_measurements": "This method missed its check: for six elements, differences between mean shifts were 0.32 V off, where 0.25 was allowed and predicting no change gives 0.44. That supports a large change's direction, and not its size. The other quantities are unchecked. No measured shift was compared for Li. No measured shift was compared for Lu.", "limits": "There is no silicon channel, gate metal or fixed charge, and the layer was put at the interface by hand. The potentials have no explicit long-range electrostatics. PET-MAD's energies favour large dipoles more than r²SCAN's do, so it probably exaggerates differences between layers. The slab's free faces can set its gap. The melt's height is fixed by an assumed volume for each oxide, which the added thickness mostly repeats.", "note": "This is one small glass. Its step scatters from glass to glass by 0.6 to 1.2 V, depending on the layer, so only the mean of many is a prediction. A state's shares are as the DFT code divides it among the atoms, and another division would give other shares.", "zero_of_the_shifts": "The blank only adds HfO₂ to HfO₂, which should shift nothing, yet its vacuum step lies 0.26 ± 0.05 V from that of the stack with no layer, for an unknown cause. So the zero of these shifts is unsure by about that much, and those from the blank were mostly more negative than the measured ones.", "threshold_shift_of_all_cells_V": {"mean": -0.632, "standard_error": 0.084, "cells": 128, "mean_from_the_stack_with_no_layer": -0.367}, "r2SCAN": {"vacuum_step_hafnia_less_silica_eV": -2.537, "slab_gap_eV": 1.716, "highest_filled_state_shares": {"O": 0.93, "Si": 0.04, "Hf": 0.0, "Li": 0.03, "Lu": 0.0}, "lowest_empty_state_shares": {"O": 0.39, "Si": 0.0, "Hf": 0.61, "Li": 0.0, "Lu": 0.0}, "threshold_shift_V": 1.539, "largest_force_left_eV_per_angstrom": 0.144, "dopants": {"Li": {"effective_coordination_number": 3.43, "oxygen_bond_angstrom": 1.971, "share_of_its_oxygens_on_Si": 0.69, "share_of_its_oxygens_on_Hf": 0.38}, "Lu": {"effective_coordination_number": 5.15, "oxygen_bond_angstrom": 2.212, "share_of_its_oxygens_on_Si": 0.6, "share_of_its_oxygens_on_Hf": 0.47}}, "Si_O_Si_bridges": 41, "oxygens_on_one_Si": 15, "O_O_bonds": 0}, "structure_from_the_learned_potentials": {"cell_angstrom": [10.5, 10.5, 28.0], "elements": "O O Si Si Si Si O Si O O O Si O O O O O O O O Si Si Si Si O O O O O O O Si O O O O O O Si O Si O O O Si Si Si Si O O Si Si Si O O O Si O O O O O O Si Si Si O O O O O O Hf O O O Hf O Hf O O Hf Hf O Hf O O O O Hf O Hf Hf O O O O O O O O O O O O O O O O Hf O O Hf Hf O Hf O O O O Hf Hf Hf O Hf Hf Hf Hf O O O O O O Hf O O O O Hf Hf O O Hf O Li Lu Lu Li O O Lu O Li O O O O Li Lu", "tags": "0100001111100111010100100100001000100110110110111110111110110001001100001121112222212221222111221122212121111112122221121212122112112221121121211111111111111111", "positions_angstrom": [[1.488, 1.186, 6.848], [3.615, 1.441, 9.972], [5.208, 3.607, 6.192], [2.001, 6.512, 8.413], [0.108, 1.765, 7.542], [2.524, 10.424, 6.622], [1.3, 1.694, 11.37], [0.685, 3.358, 14.807], [2.433, 3.814, 10.503], [4.596, 3.453, 15.399], [0.035, 9.147, 13.183], [10.142, 4.735, 7.842], [2.964, 9.984, 8.141], [9.138, 1.017, 11.204], [4.559, 9.545, 10.197], [0.947, 1.778, 14.633], [0.076, 7.246, 5.048], [2.258, 8.406, 12.138], [6.92, 10.474, 6.061], [8.286, 8.082, 12.935], [5.449, 0.636, 6.394], [6.545, 5.991, 6.334], [3.183, 5.26, 10.673], [3.738, 6.014, 6.057], [5.057, 3.62, 7.808], [6.778, 4.075, 9.929], [7.717, 6.801, 5.578], [5.443, 2.107, 5.715], [2.614, 6.814, 5.224], [1.752, 9.341, 5.69], [2.418, 6.599, 9.972], [5.653, 4.68, 8.872], [9.348, 0.839, 7.033], [1.266, 7.563, 7.417], [8.042, 6.25, 10.851], [9.539, 5.99, 7.022], [3.376, 6.123, 7.642], [6.554, 0.039, 11.477], [8.209, 4.739, 10.265], [9.103, 8.836, 6.163], [9.229, 9.15, 14.185], [0.207, 1.662, 9.161], [10.342, 3.314, 7.062], [6.074, 1.605, 13.843], [9.342, 4.13, 12.928], [9.23, 7.217, 5.978], [2.828, 2.291, 11.177], [1.054, 0.418, 15.513], [4.562, 5.241, 9.86], [9.077, 4.456, 8.964], [0.107, 0.837, 10.617], [4.172, 0.146, 9.02], [5.154, 9.785, 11.769], [9.264, 4.001, 11.287], [8.962, 5.686, 13.216], [3.453, 2.685, 12.605], [0.736, 8.654, 11.81], [7.96, 9.428, 8.258], [0.531, 9.764, 10.61], [10.36, 7.298, 11.429], [6.523, 4.466, 5.766], [3.907, 4.44, 5.629], [3.986, 0.092, 5.875], [8.942, 6.87, 12.082], [1.427, 7.761, 5.8], [8.323, 10.082, 6.831], [0.506, 5.842, 17.225], [5.263, 8.302, 12.52], [5.176, 6.732, 5.867], [1.083, 5.178, 8.453], [6.45, 5.825, 7.984], [5.37, 0.556, 8.014], [7.416, 1.455, 18.745], [7.636, 5.177, 17.257], [7.558, 4.352, 21.129], [5.844, 5.768, 14.861], [5.498, 9.598, 17.143], [9.356, 5.582, 19.301], [7.559, 8.133, 22.508], [0.563, 6.886, 20.927], [4.058, 4.358, 21.139], [5.809, 5.468, 21.412], [4.056, 8.136, 22.514], [6.148, 7.76, 17.997], [5.809, 0.224, 21.421], [0.558, 4.357, 21.138], [9.308, 1.587, 22.901], [8.986, 2.684, 18.44], [2.307, 1.592, 22.908], [4.058, 2.888, 22.532], [5.808, 1.589, 22.899], [2.3, 4.691, 17.404], [7.516, 6.556, 18.781], [2.336, 6.093, 19.1], [2.308, 9.284, 22.945], [2.308, 4.036, 22.952], [3.38, 3.314, 18.372], [0.574, 0.825, 17.033], [9.305, 4.032, 22.95], [0.561, 9.611, 21.129], [4.051, 1.639, 20.945], [8.285, 10.428, 13.98], [2.307, 6.842, 22.892], [0.418, 3.967, 13.321], [7.557, 1.634, 20.943], [4.445, 0.798, 16.838], [7.493, 10.489, 17.323], [5.748, 5.624, 19.377], [2.006, 4.074, 15.446], [9.409, 9.514, 17.257], [3.066, 6.824, 14.831], [4.046, 6.887, 20.928], [0.393, 7.103, 18.771], [0.56, 8.134, 22.513], [5.81, 9.28, 22.94], [2.308, 0.23, 21.426], [7.558, 9.607, 21.122], [4.199, 5.628, 17.249], [0.682, 8.769, 17.902], [4.056, 9.611, 21.129], [7.617, 1.259, 12.791], [0.558, 2.887, 22.533], [5.734, 4.596, 16.419], [9.309, 6.837, 22.88], [0.461, 1.624, 18.829], [9.308, 5.468, 21.412], [2.308, 5.474, 21.417], [4.065, 1.483, 18.627], [5.711, 0.322, 19.293], [5.811, 4.034, 22.951], [3.479, 5.745, 12.133], [0.842, 3.503, 18.219], [5.806, 6.84, 22.879], [0.56, 1.639, 20.946], [7.558, 2.885, 22.529], [10.308, 9.853, 15.391], [9.375, 0.285, 19.21], [9.307, 9.277, 22.938], [9.895, 3.667, 15.71], [9.536, 4.357, 17.499], [9.31, 0.224, 21.422], [8.917, 7.93, 18.409], [7.556, 6.881, 20.925], [4.239, 7.053, 18.755], [5.297, 8.986, 15.31], [3.662, 7.69, 11.208], [6.568, 7.69, 14.273], [3.316, 8.679, 14.005], [0.492, 3.485, 10.414], [2.27, 0.746, 19.279], [8.506, 8.336, 15.474], [3.645, 5.07, 14.091], [4.086, 0.004, 12.743], [7.716, 10.157, 9.896], [3.873, 8.809, 18.104], [2.482, 10.336, 15.131], [6.009, 2.798, 18.255], [8.386, 3.02, 13.48], [4.874, 3.996, 19.216], [4.14, 1.509, 14.332]]}, "structure_after_r2SCAN": {"cell_angstrom": [10.5, 10.5, 28.0], "elements": "O O Si Si Si Si O Si O O O Si O O O O O O O O Si Si Si Si O O O O O O O Si O O O O O O Si O Si O O O Si Si Si Si O O Si Si Si O O O Si O O O O O O Si Si Si O O O O O O Hf O O O Hf O Hf O O Hf Hf O Hf O O O O Hf O Hf Hf O O O O O O O O O O O O O O O O Hf O O Hf Hf O Hf O O O O Hf Hf Hf O Hf Hf Hf Hf O O O O O O Hf O O O O Hf Hf O O Hf O Li Lu Lu Li O O Lu O Li O O O O Li Lu", "tags": "0100001111100111010100100100001000100110110110111110111110110001001100001121112222212221222111221122212121111112122221121212122112112221121121211111111111111111", "positions_angstrom": [[1.488, 1.186, 6.848], [3.676, 1.466, 9.953], [5.208, 3.607, 6.192], [2.001, 6.512, 8.413], [0.108, 1.765, 7.542], [2.524, 10.424, 6.622], [1.393, 1.718, 11.353], [0.792, 3.172, 14.52], [2.475, 3.858, 10.511], [4.838, 3.387, 15.182], [0.206, 8.881, 13.225], [10.142, 4.735, 7.842], [2.964, 9.984, 8.141], [9.221, 1.08, 11.225], [4.566, 9.538, 10.18], [1.046, 1.582, 14.312], [0.076, 7.246, 5.048], [2.363, 8.309, 12.109], [6.92, 10.474, 6.061], [8.355, 8.178, 12.656], [5.449, 0.636, 6.394], [6.545, 5.991, 6.334], [3.198, 5.32, 10.648], [3.738, 6.014, 6.057], [5.057, 3.62, 7.808], [6.742, 4.051, 9.935], [7.717, 6.801, 5.578], [5.443, 2.107, 5.715], [2.614, 6.814, 5.224], [1.752, 9.341, 5.69], [2.424, 6.639, 9.961], [5.653, 4.68, 8.872], [9.348, 0.839, 7.033], [1.266, 7.563, 7.417], [8.065, 6.253, 10.746], [9.539, 5.99, 7.022], [3.376, 6.123, 7.642], [6.566, 0.066, 11.471], [8.177, 4.726, 10.203], [9.103, 8.836, 6.163], [9.327, 9.117, 14.074], [0.248, 1.644, 9.161], [10.342, 3.314, 7.062], [6.214, 1.199, 14.018], [9.26, 4.155, 12.863], [9.23, 7.217, 5.978], [2.902, 2.328, 11.129], [1.174, 0.32, 15.325], [4.583, 5.296, 9.856], [9.03, 4.433, 8.909], [0.177, 0.852, 10.622], [4.172, 0.146, 9.02], [5.184, 9.762, 11.737], [9.182, 3.975, 11.239], [9.067, 5.763, 13.107], [3.624, 2.717, 12.532], [0.841, 8.582, 11.764], [7.96, 9.428, 8.258], [0.618, 9.784, 10.673], [10.452, 7.276, 11.252], [6.523, 4.466, 5.766], [3.907, 4.44, 5.629], [3.986, 0.092, 5.875], [9.019, 6.906, 11.907], [1.427, 7.761, 5.8], [8.323, 10.082, 6.831], [0.756, 6.059, 16.804], [5.303, 8.243, 12.394], [5.176, 6.732, 5.867], [1.083, 5.178, 8.453], [6.45, 5.825, 7.984], [5.37, 0.556, 8.014], [7.703, 1.718, 18.412], [7.94, 5.383, 16.872], [7.851, 4.593, 20.803], [5.955, 5.678, 14.448], [5.792, 9.733, 16.798], [9.66, 5.754, 18.967], [7.852, 8.374, 22.182], [0.856, 7.127, 20.6], [4.351, 4.599, 20.812], [6.102, 5.709, 21.086], [4.35, 8.377, 22.187], [6.485, 7.994, 17.732], [6.102, 0.465, 21.094], [0.851, 4.598, 20.812], [9.601, 1.828, 22.574], [9.32, 2.945, 18.234], [2.6, 1.833, 22.582], [4.351, 3.129, 22.206], [6.102, 1.83, 22.572], [2.64, 5.025, 16.753], [7.821, 6.717, 18.419], [2.66, 6.302, 18.683], [2.602, 9.525, 22.618], [2.601, 4.277, 22.625], [3.64, 3.466, 17.889], [0.782, 0.953, 16.794], [9.598, 4.273, 22.624], [0.854, 9.852, 20.802], [4.344, 1.88, 20.619], [8.685, 10.552, 13.788], [2.6, 7.082, 22.565], [0.344, 3.797, 13.087], [7.85, 1.875, 20.617], [4.627, 0.871, 16.545], [7.768, 10.694, 17.064], [6.094, 5.844, 19.093], [2.169, 3.83, 15.067], [9.693, 9.77, 17.269], [3.095, 6.336, 15.092], [4.339, 7.128, 20.601], [0.728, 7.237, 18.441], [0.853, 8.375, 22.186], [6.103, 9.521, 22.614], [2.601, 0.471, 21.099], [7.851, 9.848, 20.795], [4.696, 5.648, 17.053], [1.014, 8.967, 17.75], [4.35, 9.852, 20.802], [7.663, 1.265, 12.76], [0.851, 3.128, 22.206], [6.078, 4.54, 16.092], [9.602, 7.078, 22.554], [0.772, 1.974, 18.498], [9.601, 5.709, 21.086], [2.601, 5.715, 21.09], [4.277, 1.692, 18.298], [6.005, 0.648, 18.989], [6.104, 4.275, 22.624], [3.505, 5.828, 12.104], [1.171, 3.767, 17.779], [6.1, 7.081, 22.552], [0.853, 1.88, 20.619], [7.851, 3.126, 22.202], [10.408, 9.777, 15.345], [9.66, 0.553, 18.932], [9.6, 9.518, 22.612], [10.053, 3.546, 15.478], [9.85, 4.553, 17.143], [9.603, 0.465, 21.095], [9.231, 8.133, 18.26], [7.85, 7.122, 20.598], [4.568, 7.221, 18.438], [5.343, 8.806, 15.137], [3.747, 7.793, 10.999], [6.703, 7.606, 14.012], [3.392, 8.402, 13.999], [0.511, 3.487, 10.595], [2.53, 0.975, 18.97], [8.455, 8.303, 15.199], [3.886, 4.773, 13.824], [4.093, -0.093, 12.729], [7.711, 10.137, 9.859], [4.216, 9.0, 17.854], [2.579, 10.137, 15.028], [6.402, 3.071, 17.743], [8.155, 3.176, 13.432], [5.053, 4.349, 18.678], [4.232, 1.367, 14.307]]}, "run_times": ["melt and quench of 2 cells with the learned potential PET-MAD, 64 runs (160 atoms): 1,886 to 5,383 s each on 4 vCPUs (AMD EPYC, Intel Xeon).", "r²SCAN relaxation, 128 runs (160 atoms): 102 to 1,441 s each on 16 vCPUs (AMD EPYC, Intel Xeon).", "HSE06 single point, 4 runs (160 atoms): 375 to 519 s each on 16 vCPUs (AMD EPYC)."]}